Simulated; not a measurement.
{"formula": "C6H8FNO2", "space_group": "P4_1", "property": "effective masses", "method": {"name": "r²SCAN+rVV10 without spin–orbit coupling or phonons, as the bare bands' conductivity masses, averaged over each edge's carriers at 300 K", "program": "The DFT code and BoltzTraP2 26.3.1"}, "notes": ["A carrier's mass is the harmonic mean over directions.", "The distance to the next band is the least at one k-point, among the states within 0.1 eV of the edge.", "Coordinates of k are in the reciprocal axes of the conventional cell.", "The remaining notes are on the crystal's structure and ground state.", "In a crystal of molecules, the gap in r²SCAN+rVV10 was typically 35 to 45% narrower than by G₀W₀ in our tests."], "caution": "The crystal's structure or ground state is in some doubt; see the notes after the results.", "structure": {"cell": {"a": 6.477, "c": 13.761}, "sites": [["C", "4a", 0.0344, 0.331, 0], ["C", "4a", 0.0763, 0.6605, 0.9663], ["C", "4a", 0.0903, 0.2556, 0.5345], ["C", "4a", 0.1157, 0.6315, 0.5836], ["C", "4a", 0.1783, 0.4143, 0.6016], ["C", "4a", 0.2743, 0.5858, 0.0159], ["H", "4a", 0.0198, 0.176, 0.9708], ["H", "4a", 0.1128, 0.5639, 0.7278], ["H", "4a", 0.1089, 0.7701, 0.9087], ["H", "4a", 0.2145, 0.1865, 0.4915], ["H", "4a", 0.2299, 0.7511, 0.596], ["H", "4a", 0.2996, 0.6586, 0.0864], ["H", "4a", 0.3331, 0.3847, 0.6283], ["H", "4a", 0.4075, 0.6108, 0.9688], ["O", "4a", 0.0035, 0.5254, 0.4238], ["O", "4a", 0.2425, 0.3667, 0.027], ["N", "4a", 0.0332, 0.5194, 0.6674], ["F", "4a", 0.0005, 0.092, 0.5882]], "relaxed_in": "r²SCAN+rVV10", "starting_structure": "a measured one from the Crystallography Open Database"}, "values": {"electron_mass_mₑ": 3.8, "electron_masses_by_direction_mₑ": {"in the ab plane": 4.1, "along c": 3.2}, "electron_density_of_states_mass_mₑ": 8.3, "effective_density_of_conduction_states_at_300_K_per_cm3": 6e+20, "conduction_bottom_at": "near k = (0.03, 0.23, 0.08)", "distance_to_the_next_conduction_band_eV": 0.0, "hole_mass_mₑ": 17, "hole_masses_by_direction_mₑ": {"in the ab plane": 20, "along c": 14}, "hole_density_of_states_mass_mₑ": 17, "effective_density_of_valence_states_at_300_K_per_cm3": 1.8e+21, "valence_top_at": "Γ", "distance_to_the_next_valence_band_eV": 0.0}, "ground_state": {"method": "r²SCAN+rVV10", "program": "dft", "energy_above_hull_meV_per_atom": 366, "magnetic_order": "none"}, "notes_on_the_results": {"notes": ["The valence band comes within 0.02 eV of its top at a point near k = (0.03, 0.23, 0.08) too.", "The remaining notes are on the crystal's structure and ground state.", "Its volume ends 5% smaller than in the measured structure from which it began. The calculation leaves out thermal and zero-point expansion.", "Another structure of this formula, a measured one (COD 4025406) in space group P2_12_12_1, lies 7 meV per atom below the crystal."], "on_the_method": {"known_error": "We have no test on crystals of molecules or on bands as narrow as its electrons' and holes', whose masses depend strongly on the functional, and whose real carriers often hop as small polarons."}}, "run_times": {"this_property": ["r²SCAN+rVV10 single point with band energies, 7 runs (72 atoms, 16 k-points): from 13 s (bands at 2 k-points) to 5.7 min (bands at 320 k-points) on 16 vCPUs (Intel Xeon), summing to 17 min.", "BoltzTraP2, band interpolation and Boltzmann transport (72 atoms, 9 bands, 519 irreducible k-points): 11 s on 4 vCPUs (AMD EPYC).", "Together these used 4.4 vCPU-hours."]}}